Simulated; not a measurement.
{"formula": "CoF2", "space_group": "Fm-3m", "property": "refractive index and optical absorption", "method": {"name": "r²SCAN+U by independent particles, moved to HSE06's gap, without excitons, local fields, phonons or spin–orbit coupling", "program": "dft", "known_error": "We have no test on magnets, and in our tests on 54 other crystals with direct gaps over 1.2 eV, it missed the refractive index measured below the gap by 3% on average."}, "notes": ["In a magnet one shift for all transitions is crude, and those within an ion's own shell, which colour many such crystals, are missing. Its magnetic order, with its orbitals, has less symmetry than the given structure, and so adds to any difference between polarisations. Domains, or warmth, would average that part out.", "The onsets share the error of HSE06's gap. In our tests on 44 magnetic insulators of 3d metals, HSE06 missed the measured gap, mostly an edge of absorption, by 0.7 eV on average, and was usually too wide.", "The remaining notes are on the crystal's structure and ground state.", "In our tests on five chlorides and bromides, the gap in r²SCAN with a U was up to 1.5 eV too narrow. We have tested no fluoride, whose gap may be several eV too narrow.", "r²SCAN+U can choose the wrong magnetic order, or give one to a crystal that really has none."], "caution": "Some of these results are doubtful; see the notes after them.", "structure": {"cell": {"a": 4.982}, "sites": [["Co", "4a", 0, 0, 0], ["F", "8c", 0.25, 0.25, 0.25]], "relaxed_in": "r²SCAN+U (U = 2.3 eV on Co)", "starting_structure": "a calculated one from the Materials Cloud three-dimensional crystals database, as copied in the data set Massive Atomic Diversity"}, "values": {"refractive_index_at_long_wavelengths": 1.62, "electronic_permittivity": 2.61, "refractive_index_at_589_nm": 1.63, "abbe_number": 61, "onset_of_direct_absorption_at_1_per_μm_eV": 5.85, "onset_above_band_gap_eV": 0.19, "onset_of_direct_absorption_at_10_per_μm_eV": 6.89, "direct_absorption_at_589_nm_per_μm": 0, "efficiency_of_an_ideal_solar_cell_0.5_μm_thick_by_direct_absorption_percent": 0.0}, "measured": ["Measured on CoF2 (rutile, P42/mnm): electronic permittivity 2.25 (single crystal, in the basal plane, 300 K, infrared reflectivity).", "Measured on CoF2 (P42/mnm): refractive index 1.524 (at 589 nm, middle principal value).", "Measured on CoF2 (P42/mnm): refractive index 1.547 (at 589 nm, greatest principal value).", "Measured on CoF2 (P42/mnm): refractive index 1.52 (at 589 nm, in the basal plane)."], "ground_state": {"method": "r²SCAN+U", "program": "dft", "energy_above_hull_meV_per_atom": 36, "magnetic_order": "antiferromagnetic"}, "notes_on_the_results": {"notes": ["Every transition is moved up by 0.96 eV, which makes the least direct gap 5.78 eV, as in HSE06. The band gap in HSE06 is 5.66 eV, and without phonons nothing is absorbed between the two.", "The transition across r²SCAN+U's least direct gap is forbidden or nearly so: its Kane energy 2|p|²/m is under 0.01 eV. No transition at that point up to 3.0 eV higher has a mean Kane energy of 1 eV.", "Some polarisation reaches 1 per μm at 5.80 eV, and at 5.90 eV all of them do, a spread of 0.10 eV.", "Up to 13 eV, the mean ε₂, smoothed, has peaks of 0.22 at 6.2 eV, 1.7 at 7.7 eV, 2.1 at 9.3 eV and 1.5 at 11.0 eV.", "The order of its spins splits polarisations that the given structure makes alike, so the spread of the onsets is unsure, and the birefringence may owe something to that order.", "The remaining notes are on the crystal's structure and ground state.", "The crystal lies 36 meV per atom above another structure of this formula, a measured one (COD 2103614) in space group P4_2/mnm."]}, "run_times": {"this_property": ["HSE06 single point with band energies (12 atoms, 75 k-points, bands at 5 k-points, spin-polarised): 26 s on 16 vCPUs (AMD EPYC).", "r²SCAN+U single point with independent-particle optics, 2 runs (12 atoms, 432 k-points, spin-polarised): 33 s (1 k-point for the optics, 41 empty bands) and 6.9 min (51 empty bands) on 4 vCPUs (AMD EPYC).", "Together these used 37 vCPU-minutes."]}}